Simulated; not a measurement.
{"formula": "LiLaNiSn", "space_group": "F-43m", "property": "effective masses", "method": {"name": "r²SCAN without spin–orbit coupling or phonons, as the bare bands' conductivity masses, averaged over each edge's carriers at 300 K", "program": "The DFT code and BoltzTraP2 26.3.1", "known_error": "We have no test on the edges of a gap that may lie between d levels, whose masses depend strongly on the functional."}, "notes": ["The distance to the next band is the least at one k-point, among the states within 0.1 eV of the edge.", "Coordinates of k are in the reciprocal axes of the conventional cell.", "The remaining notes are on the crystal's structure and ground state.", "In an intermetallic compound, boride, carbide or silicide of a transition metal, the gap in r²SCAN can be too wide as well as too narrow."], "structure": {"cell": {"a": 6.779}, "sites": [["Li", "4a", 0, 0, 0], ["La", "4c", 0.25, 0.25, 0.25], ["Ni", "4b", 0.5, 0.5, 0.5], ["Sn", "4d", 0.75, 0.75, 0.75]], "relaxed_in": "r²SCAN", "starting_structure": "a calculated one from the Open Quantum Materials Database"}, "values": {"electron_mass_mₑ": 0.69, "electron_density_of_states_mass_mₑ": 3.3, "effective_density_of_conduction_states_at_300_K_per_cm3": 1.5e+20, "conduction_bottom_at": "near k = (0.55, 0, 0)", "distance_to_the_next_conduction_band_eV": 1.51, "hole_mass_mₑ": 0.4, "hole_density_of_states_mass_mₑ": 2.4, "effective_density_of_valence_states_at_300_K_per_cm3": 9.1e+19, "valence_top_at": "near k = (0.22, 0.22, 0)", "distance_to_the_next_valence_band_eV": 0.02}, "ground_state": {"method": "r²SCAN", "program": "dft", "energy_above_hull_meV_per_atom": 74, "magnetic_order": "none"}, "run_times": {"this_property": ["r²SCAN single point with band energies, 7 runs (4 atoms, 7×7×7 k-mesh): from 4 s (bands at 1 k-point) to 18 s (bands at 242 k-points) on 4 vCPUs (Intel Xeon), summing to 92 s.", "BoltzTraP2, band interpolation and Boltzmann transport (4 atoms, 4 bands, 668 irreducible k-points): 41 s on 4 vCPUs (AMD EPYC).", "Together these used 8.9 vCPU-minutes."]}}